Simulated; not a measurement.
{"formula": "Ca2MnWN4", "space_group": "Pmn2_1", "property": "magnetic ground state among collinear orders", "method": {"name": "r²SCAN", "program": "dft", "known_error": "On insulators without a U in our tests, it told rightly whether a magnet has a net moment or is an antiferromagnet in 124 of 135, missed measured ordered moments by 0.4 μB on average, and gave an order to 9 of 22 that really have none. Its competing phases and elements may have used one too. Put on one zero, their energies agreed within 0.13 meV per atom in nine of ten, but about one magnetic run in fifty ended in another state."}, "notes": ["The moments are spins alone, and a site's is that within a sphere whose radius is about 0.4 of its atom's shortest bond.", "The values with spin–orbit coupling rest on a further run, with no atom moved and the spins started along c. All the others leave it out."], "caution": "Some of these results are doubtful; see the notes after them.", "structure": {"cell": {"a": 7.095, "b": 6.337, "c": 5.435}, "sites": [["Ca", "4b", 0.2475, 0.1811, 0], ["Mn", "2a", 0, 0.3327, 0.4887], ["W", "2a", 0, 0.6608, 0.9772], ["N", "2a", 0, 0.3939, 0.119], ["N", "2a", 0, 0.628, 0.6397], ["N", "4b", 0.2266, 0.8079, 0.0504]], "relaxed_in": "r²SCAN", "starting_structure": "a calculated one from the Alexandria database"}, "values": {"magnetic_order": "antiferromagnetic", "kind_of_order_is_decided_in_this_method": true, "net_moment_μB_per_formula_unit": 0.0, "site_moments_μB": {"Mn": [3.77, -3.77]}, "with_spin_orbit": {"sizes_of_spin_moments_μB": {"Mn": 3.77}}, "without_it_on_the_same_k_points": {"sizes_of_spin_moments_μB": {"Mn": 3.77}}, "list_of_orders": [{"order": "the ground state's order (spins opposed in half of the Mn–Mn pairs at 4.96 Å, all at 6.32 Å and all at 7.09 Å)", "energy_meV_per_magnetic_atom": -57}, {"order": "spins opposed in half of the Mn–Mn pairs at 4.96 Å, none at 6.32 Å and all at 7.09 Å", "energy_meV_per_magnetic_atom": -55}, {"order": "spins opposed in half of the Mn–Mn pairs at 4.96 Å, all at 6.32 Å and none at 7.09 Å", "energy_meV_per_magnetic_atom": -51}, {"order": "spins opposed in half of the Mn–Mn pairs at 4.96 Å, none at 6.32 Å and none at 7.09 Å", "energy_meV_per_magnetic_atom": -49}, {"order": "spins opposed in all of the Mn–Mn pairs at 4.96 Å, none at 6.32 Å and none at 7.09 Å", "energy_meV_per_magnetic_atom": -25}, {"order": "parallel spins", "energy_meV_per_magnetic_atom": 0}]}, "ground_state": {"method": "r²SCAN", "program": "dft", "energy_above_hull_meV_per_atom": 21}, "notes_on_the_results": {"notes": ["By their coarse meshes of k-points, the list's energies can be several meV off.", "Spins are opposed in half of the Mn–Mn pairs at 4.95 Å and in all at 5.43 Å. The spins form (111) layers 1.2 to 2.4 Å apart, two up and two down.", "This is the lowest state found from ten collinear starts. The list's distances and energies, per Mn, are from rougher runs with fewer k-points, on the structure relaxed from parallel spins. With the two compared states relaxed and with the full k-points, this state lies 61 meV per Mn below parallel spins. The list leaves out further states, from −24 up.", "Without a U, the gap in r²SCAN of a compound with moments on an open d shell can be several times too narrow."]}}